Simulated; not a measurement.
{"case": "Mo in place of Ni at the interface of NiGe(001) on Ge(001)", "method": "The results below are calculated by density functional theory, and not measured. Each follows the name of its functional. The learned potential PET-MAD relaxed 252 starting structures. From its lowest and undistorted sites, r²SCAN in our DFT code (PAW, 500 eV, Gaussian smearing of 0.1 eV) relaxed 24 to 0.02 eV/Å on a shifted 3×2 k-mesh, and gave the listed sites' values on 5×4. The slab has a dipole correction. Its two ends are held, at the distance that PET-MAD's relaxation or else the clean cell gave, unless r²SCAN's stress across it was over 0.3 GPa and so reset that. HSE06, also in our DFT code, ran on the whole cell at r²SCAN's structures. Its value is its difference from r²SCAN on 2×2, added to r²SCAN's. Taking that on 2×2 with another shift instead moves the energies and shifts that are given by up to 0.05 eV. For 2 of HSE06's sites our DFT code warned that a state with a gap or unpaired electrons might lie lower, which wasn't pursued. Band edges are the bulk crystal's in the same functional, placed in the cell by the potential at its atoms. A site has spin only where a moment is given. Nothing has spin–orbit coupling.", "check_against_measurements": "This method failed its check against measurements: r²SCAN missed 14 segregation and partition energies at silicides and germanides by 0.46 eV (root mean square), against 0.28 eV for guessing zero, though nearly all of those rest on one study each and about half weren't at equilibrium. Its shifts at the lowest site missed 22 measured changes in the effective barrier, mostly at unknown densities of dopant, by 0.26 eV, against 0.29 eV for guessing no change, and had the right sign for only 11 of the 15 that were 0.1 eV or more. No measurement tested the segregation energy from the semiconductor's interior, which site is lowest, the barriers themselves, or any value in HSE06 or at the lower density.", "numerical_checks": "In 24 cases at contacts, r²SCAN single points in VASP came within 0.08 eV of our DFT code's for one segregation energy each and any shift, and a finer k-mesh moved those by up to 0.04 eV. A longer search found no lower site for that energy but for a form of Se in Si that only a dense sheet can take. A slab thinner by a fifth moved four dopants' energies at one contact by up to 0.07 eV from the semiconductor's interior and 0.13 eV from the metal's.", "limits": "This is one ordered interface at 0 K, with one dopant atom in each cell. It has no steps, dislocations, vacancies, clusters or second phases, which can dominate a real sample, and nothing tests whether so much of the dopant would dissolve.", "interface": "Calculated figures here are r²SCAN's, unless another method is named. NiGe (MnP type, space group Pnma, with a = 5.31, b = 3.45 and c = 5.80 Å before straining) is laid with its (001) face on Ge(001), and its [2 1 0] direction along the semiconductor's [0 1 0]. The semiconductor has r²SCAN's own lattice, and the contact is strained to fit it, by +1.7% along that direction and +3.8% across it, with a shear strain of 0.8%. That leaves it under a mean tension of 3.8 GPa, which a relaxed film lacks. That stress lowers a dopant's energy inside the contact by about 0.12 eV for each 5 Å³ that it adds, and does the opposite for one that shrinks the crystal. This orientation was picked because it fits a small cell, and needn't be the one in which a real film grows. The Ge ends in a plane of 5 Ge (a whole one has 6), with 1 bond between those atoms. The next plane has 1 Ni, and the one over it 1 Ge. At the interface, 1 Ni lies off the contact's own sites, and is counted with it. The bonds from the semiconductor to the contact, up to 1.2 times the sum of the covalent radii, are 7 Ge–Ni of 2.35 to 2.53 Å and 5 Ge–Ge of 2.43 to 2.80 Å. The slab has 30 Å of the semiconductor under 17 Å of the contact. The contact's far face is held on the strained crystal's sites, and is bare. Hydrogen closes every bond of the semiconductor's far face. In r²SCAN the Fermi level lies in or close to the valence band, so carriers bend the bands, by 0.06 eV between a depth of 8 Å and where the barrier is read. A test of whether the clean slab would keep a magnetic moment gave no result. The learned potential PET-MAD searched over where each crystal ends and how the two lie, with single atoms of Ni and Ge added or removed, and r²SCAN relaxed 10 of its lowest structures. The lowest of those was taken. Short anneals with that potential then found no lower arrangement of the same atoms. The search may have missed a lower structure, and kept only abrupt ones, so any mixing or further reaction of the two crystals is left out. The structure wasn't compared with a measured one.", "definitions": "The segregation energy is that of the cell with Mo on the lowest site found at the interface, less that with it on the lowest found in one side's interior, both in place of Ni. It is negative where the dopant prefers the interface, which reaches from about 3.7 Å under the boundary to 3.6 Å over it. The boundary is the height at which Ge, below, meets NiGe. The energies in sites count from that lowest site at the interface. Every cell is neutral and has one dopant, so in an interior too the dopants form a sheet. Its carriers can pass to the other side, 1 to 2 nm away, so that reference isn't a bulk crystal's at a set Fermi level. The shift is the doped cell's barrier for electrons less the clean cell's, from the electrostatic potential at the deep atoms of each side, so that it includes any band bending in the first 1 to 2 nm. The barrier for holes changes by as much the other way. A barrier lies between the Fermi level and a band edge of bulk Ge, and is negative where the Fermi level is in that band. Mo was also tried in place of Ge or as an interstitial, with DFT only where the potential put that near the lowest. Sites that replace different atoms are compared at the chemical potentials that the crystals Ge and NiGe set.", "warnings": ["HSE06 had a coarse k-mesh here, on which other contacts' shifts were up to about 0.1 eV off.", "In r²SCAN the fit leaves NiGe under a mean tension of 3.8 GPa, which can move a misfitting dopant's energy there by tenths of an eV from a relaxed film's.", "There is no value at a lower density, so how far the results are from a lone dopant's is untested.", "Some of these results are doubtful; see the notes after them."], "dopant_density_in_1e14_per_cm2": 1.03, "segregation_energy_eV": {"from the interior of NiGe": {"r2SCAN": -0.62, "HSE06": -0.74}}, "electron_barrier_shift_eV": {"r2SCAN": -0.03, "HSE06": -0.07}, "lowest_site_at_the_interface": {"relaxed_in": "r2SCAN", "place": "the fifth atomic layer of NiGe", "sort": "in place of Ni", "height_over_the_boundary_A": 2.0, "neighbours": "7 Ge at 2.47 to 3.00 Å and 4 Ni at 2.80 to 3.11 Å", "replaces_atom": 162, "moved_off_that_site_A": 0.7}, "barriers_eV": {"r2SCAN": {"clean": {"for electrons": 0.38, "for holes": -0.03}, "doped": {"for electrons": 0.35, "for holes": 0.0}}, "HSE06": {"clean": {"for electrons": 0.73, "for holes": 0.01}, "doped": {"for electrons": 0.66, "for holes": 0.08}}}, "over_all_sorts_of_site_in_r2SCAN": {"lowest_sort": {"at the interface": "in place of Ni", "inside Ge": "in place of Ge", "inside NiGe": "in place of Ni"}, "segregation_energy_eV": {"from the interior of Ge": -2.5, "from the interior of NiGe": -0.62}, "electron_barrier_shift_eV": -0.03}, "sites": [{"relaxed_in": "r2SCAN", "place": "the interior of Ge", "sort": "in place of Ge", "height_over_the_boundary_A": -15.8, "neighbours": "4 Ge at 2.50 Å", "replaces_atom": 58, "moment_muB": {"r2SCAN": 2.0}, "counts_as_the_interface": false, "energy_eV": {"r2SCAN": 2.5}}, {"relaxed_in": "r2SCAN", "place": "the fourth atomic layer of NiGe", "sort": "in place of Ni", "height_over_the_boundary_A": 1.5, "neighbours": "7 Ge at 2.49 to 3.12 Å and 2 Ni at 2.93 to 2.97 Å", "replaces_atom": 153, "moved_off_that_site_A": 0.6, "counts_as_the_interface": true, "energy_eV": {"r2SCAN": 0.18}, "electron_barrier_shift_eV": {"r2SCAN": -0.06}}, {"relaxed_in": "r2SCAN", "place": "the fourth atomic layer of NiGe", "sort": "in place of Ni", "height_over_the_boundary_A": 1.6, "neighbours": "7 Ge at 2.45 to 2.73 Å and 3 Ni at 2.82 to 3.08 Å", "replaces_atom": 169, "moved_off_that_site_A": 0.5, "counts_as_the_interface": true, "energy_eV": {"r2SCAN": 0.33}, "electron_barrier_shift_eV": {"r2SCAN": -0.05}}, {"relaxed_in": "r2SCAN", "place": "the fifth atomic layer of NiGe", "sort": "in place of Ni", "height_over_the_boundary_A": 2.0, "neighbours": "7 Ge at 2.47 to 3.00 Å and 4 Ni at 2.80 to 3.11 Å", "replaces_atom": 162, "moved_off_that_site_A": 0.7, "counts_as_the_interface": true, "energy_eV": {"r2SCAN": 0.0, "HSE06": 0.0}, "electron_barrier_shift_eV": {"r2SCAN": -0.03, "HSE06": -0.07}}, {"relaxed_in": "r2SCAN", "place": "the fifth atomic layer of NiGe", "sort": "in place of Ni", "height_over_the_boundary_A": 2.3, "neighbours": "6 Ge at 2.48 to 2.59 Å and 4 Ni at 2.76 to 2.98 Å", "replaces_atom": 146, "counts_as_the_interface": true, "energy_eV": {"r2SCAN": 0.22}, "electron_barrier_shift_eV": {"r2SCAN": 0.01}}, {"relaxed_in": "r2SCAN", "place": "the interior of NiGe", "sort": "in place of Ni", "height_over_the_boundary_A": 7.3, "neighbours": "7 Ge at 2.44 to 3.09 Å and 4 Ni at 2.74 to 2.95 Å", "replaces_atom": 234, "counts_as_the_interface": false, "energy_eV": {"r2SCAN": 0.62, "HSE06": 0.74}}, {"relaxed_in": "r2SCAN", "place": "the interior of NiGe", "sort": "in place of Ni", "height_over_the_boundary_A": 8.3, "neighbours": "6 Ge at 2.44 to 2.59 Å and 4 Ni at 2.77 to 2.89 Å", "replaces_atom": 203, "counts_as_the_interface": false, "energy_eV": {"r2SCAN": 0.65}}], "change_in_an_electrons_potential_energy": {"about": "In r²SCAN, with the dopant on that lowest site: the median over the other atoms in slices of 4 Å, against the deep atoms of Ge.", "height_over_the_boundary_A": [-29, -26, -21, -18, -14, -10, -6, -2, 2, 6, 10, 14, 17], "eV": [0.0, 0.0, 0.0, 0.0, -0.01, -0.01, -0.03, -0.05, -0.01, 0.02, 0.03, 0.03, 0.03]}, "structures": {"about": "Cartesian positions in Å, both relaxed in r²SCAN. The doped one has the lowest site at the interface, and began from PET-MAD's relaxed structure. Atoms count from 1.", "cell": [[4.013, 8.0261, 0.0], [-8.0261, 8.0261, 0.0], [0.0, 0.0, 61.3944]], "boundary_z": 37.74, "held_atoms": [1, 2, 8, 9, 15, 16, 22, 23, 29, 30, 36, 37, 43, 44, 45, 46, 47, 48, 49, 50, 51, 52, 53, 54, 198, 199, 200, 201, 214, 215, 216, 217, 230, 231, 232, 233, 246, 247, 248, 249, 262, 263, 264, 265], "clean": ["Ge -0.010 2.310 7.882", "Ge -2.016 13.998 9.213", "Ge -6.029 7.983 10.627", "Ge -0.009 12.046 12.042", "Ge -4.022 6.026 13.460", "Ge 1.998 10.033 14.879", "Ge -2.014 4.014 16.298", "Ge -0.009 6.323 7.883", "Ge -6.029 9.985 9.212", "Ge -6.029 11.995 10.627", "Ge -4.022 8.033 12.042", "Ge -4.022 10.040 13.460", "Ge -2.015 6.020 14.878", "Ge -2.014 8.026 16.297", "Ge -0.010 10.336 7.882", "Ge 1.997 5.971 9.213", "Ge 1.997 7.983 10.627", "Ge -4.022 12.046 12.042", "Ge -4.022 14.052 13.460", "Ge -2.015 10.033 14.879", "Ge -2.014 12.040 16.298", "Ge -4.023 6.323 7.883", "Ge 1.997 9.985 9.212", "Ge -2.016 3.969 10.627", "Ge 4.004 8.033 12.042", "Ge -0.009 2.014 13.460", "Ge -2.015 14.046 14.878", "Ge -6.028 8.026 16.297", "Ge -4.023 10.336 7.882", "Ge -2.016 5.972 9.213", "Ge -2.016 7.983 10.627", "Ge -0.009 4.020 12.042", "Ge -0.009 6.026 13.460", "Ge -6.028 10.033 14.879", "Ge 1.999 4.014 16.298", "Ge -4.023 14.349 7.883", "Ge -2.016 9.985 9.213", "Ge -2.016 11.995 10.627", "Ge -0.009 8.033 12.042", "Ge -0.009 10.040 13.460", "Ge 1.998 6.020 14.878", "Ge 1.999 8.026 16.297", "H -0.009 3.816 7.617", "H -0.009 1.657 6.500", "H -0.009 5.671 6.500", "H -0.009 7.829 7.618", "H -0.009 11.842 7.617", "H -0.010 9.683 6.500", "H -4.023 7.829 7.619", "H -4.023 5.671 6.500", "H -4.023 11.842 7.617", "H -4.022 9.683 6.500", "H -4.022 13.697 6.500", "H -4.022 15.855 7.619", "Ge 4.005 8.026 17.717", "Ge -0.008 2.006 19.136", "Ge -2.013 14.047 20.558", "Ge -6.026 8.028 21.979", "Ge -0.006 12.037 23.392", "Ge -4.023 6.017 24.809", "Ge 2.003 10.033 26.246", "Ge -2.017 4.018 27.666", "Ge 4.008 8.020 29.077", "Ge -0.008 4.014 17.718", "Ge -0.007 6.021 19.138", "Ge -6.027 10.032 20.555", "Ge 2.000 4.011 21.974", "Ge -4.019 8.030 23.399", "Ge -4.017 10.037 24.821", "Ge -2.018 6.011 26.226", "Ge -2.010 8.018 27.635", "Ge -0.011 4.024 29.090", "Ge -0.007 8.026 17.716", "Ge -0.007 10.032 19.135", "Ge 2.000 6.021 20.558", "Ge 2.001 8.027 21.979", "Ge -4.018 12.037 23.392", "Ge -4.019 14.041 24.811", "Ge -2.006 10.039 26.237", "Ge -2.008 12.048 27.661", "Ge -0.006 7.999 29.053", "Ge -0.008 12.040 17.718", "Ge -4.020 6.021 19.138", "Ge 1.999 10.032 20.556", "Ge -2.013 4.013 21.973", "Ge 4.007 8.028 23.401", "Ge -0.005 2.011 24.821", "Ge -2.014 14.047 26.232", "Ge -6.029 8.028 27.648", "Ge -0.009 12.045 29.094", "Ge -4.021 8.026 17.716", "Ge -4.020 10.032 19.136", "Ge -2.013 6.022 20.557", "Ge -2.012 8.028 21.979", "Ge -0.007 4.011 23.392", "Ge -0.006 6.014 24.814", "Ge -6.025 10.042 26.243", "Ge 2.004 4.020 27.674", "Ge -4.014 8.033 29.049", "Ge -4.021 12.040 17.718", "Ge -4.020 14.047 19.138", "Ge -2.013 10.031 20.554", "Ge -2.012 12.036 21.973", "Ge -0.005 8.026 23.400", "Ge -0.001 10.035 24.819", "Ge 2.002 6.010 26.231", "Ge 2.007 8.012 27.649", "Ge -4.007 12.050 29.091", "Ge -0.029 2.004 30.486", "Ge -5.980 6.053 31.944", "Ge -6.013 8.086 33.363", "Ge -0.015 12.008 34.835", "Ge -4.318 6.027 36.215", "Ge -1.775 1.861 37.879", "Ge -0.001 6.028 30.527", "Ge -6.032 10.030 31.873", "Ge -6.010 12.011 33.302", "Ge -4.066 8.114 34.875", "Ge -3.799 10.168 36.271", "Ge -2.203 6.168 37.468", "Ge -0.026 9.993 30.462", "Ge 2.022 6.033 31.941", "Ge 2.013 8.049 33.367", "Ge -3.920 12.004 34.624", "Ge -4.042 14.004 36.000", "Ge -1.210 8.295 38.191", "Ge -4.005 6.053 30.491", "Ge 1.957 10.012 31.889", "Ge -2.095 3.999 33.280", "Ge 0.011 0.078 34.796", "Ge 0.062 2.116 36.225", "Ge -2.339 13.780 37.760", "Ge -4.012 10.023 30.482", "Ge -2.023 6.055 31.944", "Ge -2.030 8.030 33.438", "Ge -0.078 3.945 34.606", "Ge -0.122 5.911 36.032", "Ge -5.926 10.801 37.437", "Ge -3.991 14.055 30.525", "Ge -2.008 9.978 31.908", "Ge -1.925 12.002 33.270", "Ge 0.029 8.058 34.825", "Ge 0.100 10.015 36.417", "Ge 1.967 5.280 37.155", "Ni 3.095 8.634 39.692", "Ni -2.247 2.904 40.124", "Ge -6.598 7.987 39.125", "Ge 0.147 2.423 40.828", "Ni -6.157 7.175 42.435", "Ni 0.615 1.540 43.161", "Ge 3.528 7.800 41.950", "Ge -1.731 2.178 43.676", "Ni -3.094 5.468 39.695", "Ni -4.514 8.011 40.343", "Ge -0.934 4.591 39.093", "Ge -2.271 7.292 40.908", "Ni -0.583 3.901 42.495", "Ni -1.793 6.332 43.163", "Ge -2.844 4.540 41.877", "Ge -4.094 7.042 43.650", "Ni -5.825 10.209 39.711", "Ni 1.047 4.676 40.367", "Ge -3.565 9.885 39.184", "Ge -4.652 12.094 40.720", "Ni -2.970 8.851 42.465", "Ni -4.157 11.220 43.079", "Ge -5.332 9.458 41.956", "Ge 1.522 3.786 43.652", "Ni -0.166 7.017 39.842", "Ni -1.299 9.533 40.287", "Ge 2.096 6.549 39.221", "Ge 0.980 8.781 40.874", "Ni 2.642 5.521 42.463", "Ni 1.432 7.948 43.144", "Ge 0.300 6.140 42.010", "Ge -0.908 8.626 43.668", "Ni -2.519 12.136 39.567", "Ni -3.809 14.332 40.331", "Ge -0.286 11.487 39.075", "Ge -5.300 5.755 40.758", "Ni 0.206 10.371 42.417", "Ni -0.932 12.802 43.074", "Ge -2.099 11.117 41.816", "Ge -3.275 13.448 43.619", "Ni -1.884 10.416 37.726", "Ni 3.061 8.699 45.282", "Ni -2.165 3.082 45.933", "Ge -6.627 8.052 44.729", "Ge 0.183 2.424 46.475", "Ni -6.181 7.171 48.081", "Ni 3.070 8.724 50.904", "Ni -2.142 3.105 51.550", "Ni 0.638 1.543 48.737", "Ge -6.627 8.059 50.345", "Ge 3.517 7.818 47.536", "Ge -1.704 2.207 49.292", "Ge 0.184 2.464 52.121", "Ni -6.194 7.193 53.686", "Ni 0.628 1.575 54.348", "Ge 3.508 7.854 53.140", "Ge -1.709 2.236 54.894", "Ni -3.357 5.512 45.270", "Ni -4.542 7.932 45.917", "Ge -1.025 4.827 44.752", "Ge -2.215 7.261 46.469", "Ni -0.576 3.951 48.074", "Ni -3.350 5.516 50.901", "Ni -4.549 7.921 51.549", "Ni -1.767 6.363 48.730", "Ge -1.012 4.848 50.339", "Ge -2.912 4.620 47.529", "Ge -4.103 7.032 49.290", "Ge -2.223 7.279 52.121", "Ni -0.576 3.983 53.686", "Ni -1.780 6.391 54.348", "Ge -2.913 4.644 53.140", "Ge -4.117 7.052 54.894", "Ni -5.758 10.323 45.279", "Ni 1.064 4.686 45.925", "Ge -3.416 9.699 44.712", "Ge -4.613 12.070 46.474", "Ni -2.968 8.778 48.080", "Ni -5.760 10.331 50.900", "Ni 1.063 4.710 51.545", "Ni -4.176 11.183 48.739", "Ge -3.416 9.666 50.344", "Ge -5.306 9.434 47.540", "Ge 1.505 3.814 49.286", "Ge -4.633 12.093 52.121", "Ni -2.984 8.799 53.686", "Ni -4.188 11.206 54.348", "Ge -5.321 9.460 53.140", "Ge 1.501 3.841 54.894", "Ni -0.138 7.110 45.266", "Ni -1.343 9.529 45.934", "Ge 2.203 6.430 44.733", "Ge 0.986 8.853 46.480", "Ni 2.644 5.560 48.079", "Ni -0.140 7.118 50.902", "Ni -1.339 9.524 51.554", "Ni 1.440 7.960 48.741", "Ge 2.201 6.451 50.345", "Ge 0.308 6.215 47.530", "Ge -0.897 8.635 49.294", "Ge 0.986 8.884 52.121", "Ni 2.635 5.588 53.686", "Ni 1.431 7.996 54.348", "Ge 0.297 6.249 53.140", "Ge -0.906 8.657 54.894", "Ni -2.541 11.950 45.259", "Ni -3.741 14.330 45.918", "Ge -0.218 11.276 44.697", "Ge -5.419 5.657 46.475", "Ni 0.235 10.379 48.083", "Ni -2.546 11.936 50.901", "Ni -3.749 14.340 51.548", "Ni -0.966 12.791 48.741", "Ge -0.207 11.271 50.343", "Ge -2.100 11.050 47.533", "Ge -3.305 13.451 49.292", "Ge -5.433 5.674 52.121", "Ni 0.227 10.404 53.686", "Ni -0.977 12.812 54.348", "Ge -2.110 11.065 53.140", "Ge -3.314 13.473 54.894"], "doped": ["Ge -0.010 2.310 7.902", "Ge -2.016 13.998 9.233", "Ge -6.039 7.984 10.646", "Ge -0.023 12.050 12.061", "Ge -4.044 6.031 13.478", "Ge 1.972 10.041 14.897", "Ge -2.049 4.022 16.315", "Ge -0.009 6.323 7.902", "Ge -6.029 9.985 9.232", "Ge -6.039 11.996 10.646", "Ge -4.036 8.037 12.061", "Ge -4.044 10.044 13.478", "Ge -2.041 6.027 14.896", "Ge -2.049 8.034 16.314", "Ge -0.010 10.336 7.902", "Ge 1.997 5.972 9.233", "Ge 1.987 7.984 10.646", "Ge -4.036 12.050 12.061", "Ge -4.044 14.057 13.478", "Ge -2.041 10.041 14.897", "Ge -2.049 12.048 16.315", "Ge -4.023 6.323 7.903", "Ge 1.997 9.985 9.232", "Ge -2.026 3.970 10.646", "Ge 3.990 8.037 12.061", "Ge -0.031 2.018 13.478", "Ge -2.041 14.053 14.896", "Ge -6.062 8.034 16.314", "Ge -4.023 10.336 7.902", "Ge -2.016 5.972 9.232", "Ge -2.026 7.984 10.646", "Ge -0.023 4.024 12.060", "Ge -0.031 6.031 13.477", "Ge -6.054 10.041 14.897", "Ge 1.964 4.022 16.315", "Ge -4.023 14.349 7.903", "Ge -2.016 9.985 9.232", "Ge -2.026 11.996 10.646", "Ge -0.023 8.037 12.061", "Ge -0.031 10.044 13.478", "Ge 1.972 6.027 14.896", "Ge 1.964 8.034 16.314", "H -0.009 3.816 7.637", "H -0.009 1.657 6.520", "H -0.009 5.671 6.520", "H -0.009 7.829 7.638", "H -0.009 11.842 7.637", "H -0.010 9.683 6.520", "H -4.023 7.829 7.638", "H -4.023 5.671 6.520", "H -4.023 11.842 7.637", "H -4.022 9.683 6.520", "H -4.022 13.697 6.520", "H -4.022 15.855 7.639", "Ge 3.967 8.037 17.733", "Ge -0.055 2.018 19.152", "Ge -2.064 14.061 20.574", "Ge -6.087 8.043 21.993", "Ge -0.070 12.054 23.406", "Ge -4.096 6.035 24.822", "Ge 1.928 10.056 26.261", "Ge -2.101 4.041 27.682", "Ge 3.924 8.043 29.086", "Ge -0.046 4.025 17.735", "Ge -0.054 6.033 19.154", "Ge -6.078 10.046 20.570", "Ge 1.940 4.026 21.989", "Ge -4.084 8.047 23.414", "Ge -4.091 10.056 24.835", "Ge -2.095 6.031 26.239", "Ge -2.097 8.038 27.646", "Ge -0.097 4.055 29.106", "Ge -0.046 8.037 17.733", "Ge -0.055 10.044 19.151", "Ge 1.949 6.035 20.574", "Ge 1.940 8.042 21.994", "Ge -4.082 12.055 23.406", "Ge -4.091 14.060 24.824", "Ge -2.083 10.059 26.250", "Ge -2.094 12.067 27.674", "Ge -0.098 8.023 29.062", "Ge -0.046 12.051 17.735", "Ge -4.068 6.033 19.154", "Ge 1.948 10.046 20.571", "Ge -2.073 4.028 21.988", "Ge 3.944 8.047 23.415", "Ge -0.078 2.030 24.836", "Ge -2.090 14.065 26.244", "Ge -6.113 8.049 27.658", "Ge -0.098 12.067 29.108", "Ge -4.059 8.037 17.733", "Ge -4.068 10.044 19.151", "Ge -2.064 6.036 20.573", "Ge -2.073 8.043 21.994", "Ge -0.070 4.029 23.407", "Ge -0.080 6.033 24.827", "Ge -6.101 10.065 26.257", "Ge 1.918 4.047 27.686", "Ge -4.104 8.054 29.060", "Ge -4.059 12.051 17.734", "Ge -4.067 14.058 19.154", "Ge -2.065 10.045 20.569", "Ge -2.073 12.051 21.988", "Ge -0.069 8.045 23.415", "Ge -0.073 10.054 24.834", "Ge 1.926 6.034 26.242", "Ge 1.922 8.034 27.663", "Ge -4.097 12.075 29.102", "Ge -0.121 2.030 30.491", "Ge -6.077 6.081 31.964", "Ge -6.127 8.111 33.393", "Ge -0.120 12.018 34.825", "Ge -4.436 6.041 36.200", "Ge -1.881 1.882 37.861", "Ge -0.099 6.061 30.545", "Ge -6.136 10.052 31.890", "Ge -6.119 12.041 33.307", "Ge -4.195 8.175 34.919", "Ge -3.885 10.252 36.338", "Ge -2.333 6.224 37.438", "Ge -0.129 10.014 30.473", "Ge 1.930 6.063 31.949", "Ge 1.925 8.079 33.375", "Ge -4.048 12.047 34.646", "Ge -4.171 14.019 36.076", "Ge -1.297 8.316 38.164", "Ge -4.103 6.077 30.504", "Ge 1.862 10.032 31.883", "Ge -2.203 4.014 33.270", "Ge -0.095 0.101 34.849", "Ge -0.027 2.166 36.256", "Ge -2.420 13.724 37.779", "Ge -4.120 10.048 30.489", "Ge -2.129 6.088 31.959", "Ge -2.166 8.077 33.443", "Ge -0.192 3.966 34.597", "Ge -0.276 5.954 35.979", "Ge -6.044 10.869 37.544", "Ge -4.081 14.081 30.537", "Ge -2.122 10.014 31.910", "Ge -2.049 12.029 33.286", "Ge -0.087 8.085 34.778", "Ge 0.006 10.006 36.387", "Ge 1.759 5.333 37.166", "Ni 3.247 8.806 39.679", "Ni -2.236 2.958 40.068", "Ge -6.550 7.895 39.197", "Ge 0.192 2.553 40.808", "Ni -6.154 7.156 42.436", "Ni 0.635 1.544 43.131", "Ge 3.555 7.791 41.905", "Ge -1.681 2.190 43.669", "Ni -3.158 5.478 39.706", "Ni -4.485 7.972 40.372", "Ge -1.017 4.787 39.135", "Ge -2.232 7.283 40.903", "Ni -0.509 3.947 42.502", "Ni -1.677 6.332 43.116", "Ge -2.797 4.558 41.882", "Ge -4.050 7.026 43.636", "Ni -5.803 10.121 39.741", "Mo 1.374 4.762 39.763", "Ge -3.510 9.821 39.253", "Ge -4.506 12.001 40.832", "Ni -2.934 8.823 42.472", "Ni -4.112 11.202 43.102", "Ge -5.289 9.414 42.002", "Ge 1.572 3.805 43.677", "Ni -0.149 7.125 39.809", "Ni -1.241 9.547 40.282", "Ge 2.079 7.021 39.011", "Ge 1.043 8.852 40.894", "Ni 2.688 5.529 42.447", "Ni 1.461 7.953 43.120", "Ge 0.422 6.105 41.873", "Ge -0.855 8.632 43.657", "Ni -2.493 12.099 39.573", "Ni -3.963 14.279 40.219", "Ge -0.281 11.483 39.044", "Ge -5.334 5.733 40.766", "Ni 0.263 10.416 42.429", "Ni -0.904 12.807 43.078", "Ge -2.047 11.086 41.847", "Ge -3.251 13.447 43.643", "Ni -1.930 10.463 37.718", "Ni 3.094 8.706 45.276", "Ni -2.123 3.094 45.923", "Ge -6.608 8.059 44.725", "Ge 0.222 2.429 46.475", "Ni -6.159 7.170 48.075", "Ni 3.086 8.725 50.904", "Ni -2.130 3.107 51.550", "Ni 0.665 1.546 48.736", "Ge -6.611 8.058 50.344", "Ge 3.543 7.822 47.534", "Ge -1.678 2.215 49.293", "Ge 0.195 2.468 52.122", "Ni -6.194 7.193 53.686", "Ni 0.628 1.575 54.348", "Ge 3.508 7.854 53.140", "Ge -1.709 2.236 54.894", "Ni -3.313 5.516 45.262", "Ni -4.515 7.926 45.907", "Ge -0.974 4.848 44.759", "Ge -2.180 7.266 46.468", "Ni -0.546 3.956 48.071", "Ni -3.335 5.518 50.903", "Ni -4.540 7.924 51.549", "Ni -1.742 6.371 48.732", "Ge -0.998 4.849 50.339", "Ge -2.881 4.623 47.530", "Ge -4.083 7.033 49.290", "Ge -2.213 7.282 52.123", "Ni -0.576 3.983 53.686", "Ni -1.780 6.391 54.348", "Ge -2.913 4.644 53.140", "Ge -4.117 7.052 54.894", "Ni -5.714 10.317 45.272", "Ni 1.102 4.692 45.943", "Ge -3.367 9.684 44.724", "Ge -4.586 12.074 46.477", "Ni -2.943 8.777 48.081", "Ni -5.745 10.331 50.899", "Ni 1.076 4.713 51.547", "Ni -4.153 11.181 48.735", "Ge -3.402 9.665 50.344", "Ge -5.278 9.429 47.536", "Ge 1.529 3.819 49.288", "Ge -4.622 12.096 52.122", "Ni -2.984 8.799 53.686", "Ni -4.188 11.206 54.348", "Ge -5.321 9.460 53.140", "Ge 1.501 3.841 54.894", "Ni -0.100 7.118 45.261", "Ni -1.300 9.533 45.931", "Ge 2.233 6.432 44.711", "Ge 1.022 8.863 46.479", "Ni 2.671 5.564 48.082", "Ni -0.124 7.121 50.899", "Ni -1.328 9.528 51.552", "Ni 1.467 7.970 48.740", "Ge 2.217 6.453 50.345", "Ge 0.335 6.226 47.533", "Ge -0.873 8.641 49.295", "Ge 0.997 8.887 52.122", "Ni 2.635 5.588 53.686", "Ni 1.431 7.996 54.348", "Ge 0.297 6.249 53.140", "Ge -0.906 8.657 54.894", "Ni -2.507 11.945 45.266", "Ni -3.716 14.333 45.917", "Ge -0.182 11.286 44.706", "Ge -5.387 5.659 46.474", "Ni 0.263 10.384 48.082", "Ni -2.533 11.937 50.902", "Ni -3.737 14.342 51.549", "Ni -0.942 12.793 48.739", "Ge -0.191 11.272 50.344", "Ge -2.072 11.046 47.537", "Ge -3.283 13.452 49.292", "Ge -5.422 5.677 52.122", "Ni 0.227 10.404 53.686", "Ni -0.977 12.812 54.348", "Ge -2.110 11.065 53.140", "Ge -3.314 13.473 54.894"]}, "notes_on_the_results": {"warnings": ["In r²SCAN the Fermi level of the clean and doped cells lies at or past a band edge of Ge. Carriers then limit the shift, which depends on the method's gap and the slab's thickness.", "In HSE06 the Fermi level of the clean cell lies at or past a band edge of Ge. Carriers then limit the shift, which depends on the method's gap and the slab's thickness."]}, "run_times": ["r²SCAN relaxation in our DFT code, 26 runs (265 to 266 atoms): 617 to 2,772 s each on 32 vCPUs (AMD EPYC).", "search of the dopant's sites with the learned potential PET-MAD (265 atoms): 1,054 s on 16 vCPUs (AMD EPYC).", "r²SCAN single point in our DFT code, 8 runs (2 to 265 atoms): 5 to 741 s each on 16 vCPUs (AMD EPYC).", "r²SCAN single point in our DFT code, 7 runs (265 atoms): 443 to 667 s each on 32 vCPUs (AMD EPYC).", "run in our DFT code that needed a larger machine (265 atoms): 1,038 s on 32 vCPUs (AMD EPYC).", "r²SCAN single point in our DFT code, 2 runs (265 atoms): 766 to 1,267 s each on 60 vCPUs (Intel Xeon).", "run in our DFT code that needed a larger machine, 4 runs (265 atoms): 54 to 1,335 s each on 60 vCPUs (Intel Xeon).", "r²SCAN relaxation in our DFT code (265 atoms): 1,316 s on 60 vCPUs (Intel Xeon).", "HSE06 single point in our DFT code, 6 runs (265 atoms): 679 to 1,645 s each on 60 vCPUs (AMD EPYC, Intel Xeon).", "r²SCAN band edges of a bulk crystal in our DFT code, 2 runs (2 atoms): 6 to 7 s each on 16 vCPUs (AMD EPYC).", "HSE06 band edges of a bulk crystal in our DFT code (2 atoms): 9 s on 16 vCPUs (AMD EPYC)."]}